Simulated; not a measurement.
{"formula": "K3NO4", "space_group": "Pnma", "property": "infrared spectrum", "method": {"name": "r²SCAN, from the harmonic vibrations at Γ and the Born charges", "program": "dft", "known_error": "In our tests of r²SCAN on 200 measured infrared and Raman lines of 41 crystals, half of the frequencies were within 1.6% and nine in ten within 7%, soft ones worst, but no intensity was compared with a measurement."}, "notes": ["By symmetry, the optical modes are 14Ag + 10B1g + 14B2g + 10B3g, seen in Raman spectra alone; 13B1u + 9B2u + 13B3u, seen in infrared spectra alone; and 10Au, seen in neither.", "Only a few kinds of bond are examined in naming a mode's motion, so it may also stretch others.", "The lines are at their harmonic, transverse frequencies. Stability away from Γ wasn't calculated. Intensities are areas, averaged over directions and for a mole of the formula as it's written. A relative one has the largest as 100, and is null where symmetry forbids the line. Brackets give the direction of the field that is absorbed. Only the main shares of the kinetic energy are given.", "The remaining notes are on the crystal's structure and ground state.", "The gap in r²SCAN is typically 20 to 30% too narrow, by our tests."], "caution": "Some of these results are doubtful; see the notes after them.", "structure": {"cell": {"a": 10.86, "b": 7.934, "c": 5.679}, "sites": [["K", "4c", 0.0685, 0.25, 0.1252], ["K", "8d", 0.1435, 0.0081, 0.6761], ["N", "4c", 0.384, 0.25, 0.7874], ["O", "4c", 0.2728, 0.25, 0.9074], ["O", "4c", 0.4797, 0.25, 0.9505], ["O", "8d", 0.1077, 0.6062, 0.1497]], "relaxed_in": "r²SCAN", "starting_structure": "a measured one from the Crystallography Open Database"}, "values": {"infrared_active_lines": 35, "strongest_line_cm-1": 904, "its_intensity_km_per_mol": 652, "total_intensity_km_per_mol": 2960, "highest_polar_longitudinal_frequency_cm-1": 972, "lines": [{"frequency_cm-1": 63, "symmetry": "B3g", "relative_intensity": null, "raman_active": true, "kinetic_energy": "K 90%"}, {"frequency_cm-1": 73, "symmetry": "B1g", "relative_intensity": null, "raman_active": true, "kinetic_energy": "K 85%"}, {"frequency_cm-1": 75, "symmetry": "Au", "relative_intensity": null, "raman_active": false, "kinetic_energy": "K 92%"}, {"frequency_cm-1": 82, "symmetry": "B3u (∥ a)", "relative_intensity": 0, "raman_active": false, "kinetic_energy": "K 61%, O 32%"}, {"frequency_cm-1": 83, "symmetry": "Ag", "relative_intensity": null, "raman_active": true, "kinetic_energy": "K 93%"}, {"frequency_cm-1": 87, "symmetry": "Au", "relative_intensity": null, "raman_active": false, "kinetic_energy": "K 64%, O 34%"}, {"frequency_cm-1": 91, "symmetry": "B3g", "relative_intensity": null, "raman_active": true, "kinetic_energy": "O 53%, K 46%"}, {"frequency_cm-1": 94, "symmetry": "B2g", "relative_intensity": null, "raman_active": true, "kinetic_energy": "K 86%"}, {"frequency_cm-1": 100, "symmetry": "B1u (∥ c)", "relative_intensity": 0, "raman_active": false, "kinetic_energy": "K 81%, O 19%"}, {"frequency_cm-1": 102, "symmetry": "Ag", "relative_intensity": null, "raman_active": true, "kinetic_energy": "O 48%, K 42%", "motion": "shifts NO₄ groups"}, {"frequency_cm-1": 105, "symmetry": "B1g", "relative_intensity": null, "raman_active": true, "kinetic_energy": "O 56%, K 41%"}, {"frequency_cm-1": 107, "symmetry": "B2u (∥ b)", "relative_intensity": 2, "raman_active": false, "kinetic_energy": "K 55%, O 44%"}, {"frequency_cm-1": 110, "symmetry": "B2u (∥ b)", "relative_intensity": 4, "raman_active": false, "kinetic_energy": "K 78%, O 21%"}, {"frequency_cm-1": 110, "symmetry": "B2g", "relative_intensity": null, "raman_active": true, "kinetic_energy": "O 51%, K 40%"}, {"frequency_cm-1": 111, "symmetry": "B1g", "relative_intensity": null, "raman_active": true, "kinetic_energy": "K 77%, O 23%"}, {"frequency_cm-1": 113, "symmetry": "B3g", "relative_intensity": null, "raman_active": true, "kinetic_energy": "K 53%, O 39%"}, {"frequency_cm-1": 113, "symmetry": "B3u (∥ a)", "relative_intensity": 1, "raman_active": false, "kinetic_energy": "K 67%, O 32%"}, {"frequency_cm-1": 116, "symmetry": "Ag", "relative_intensity": null, "raman_active": true, "kinetic_energy": "O 59%, K 32%"}, {"frequency_cm-1": 117, "symmetry": "Au", "relative_intensity": null, "raman_active": false, "kinetic_energy": "O 48%, K 46%"}, {"frequency_cm-1": 124, "symmetry": "B3g", "relative_intensity": null, "raman_active": true, "kinetic_energy": "K 71%, O 29%"}, {"frequency_cm-1": 125, "symmetry": "Au", "relative_intensity": null, "raman_active": false, "kinetic_energy": "K 70%, O 29%"}, {"frequency_cm-1": 125, "symmetry": "B2u (∥ b)", "relative_intensity": 5, "raman_active": false, "kinetic_energy": "K 90%"}, {"frequency_cm-1": 126, "symmetry": "B1u (∥ c)", "relative_intensity": 16, "raman_active": false, "kinetic_energy": "K 57%, O 36%"}, {"frequency_cm-1": 127, "symmetry": "B2u (∥ b)", "relative_intensity": 3, "raman_active": false, "kinetic_energy": "K 59%, O 40%"}, {"frequency_cm-1": 139, "symmetry": "B2g", "relative_intensity": null, "raman_active": true, "kinetic_energy": "K 79%, O 20%"}, {"frequency_cm-1": 141, "symmetry": "B3u (∥ a)", "relative_intensity": 6, "raman_active": false, "kinetic_energy": "K 51%, O 43%"}, {"frequency_cm-1": 142, "symmetry": "Ag", "relative_intensity": null, "raman_active": true, "kinetic_energy": "K 94%"}, {"frequency_cm-1": 147, "symmetry": "Ag", "relative_intensity": null, "raman_active": true, "kinetic_energy": "K 92%"}, {"frequency_cm-1": 147, "symmetry": "B1u (∥ c)", "relative_intensity": 0, "raman_active": false, "kinetic_energy": "K 69%, O 25%"}, {"frequency_cm-1": 155, "symmetry": "B2g", "relative_intensity": null, "raman_active": true, "kinetic_energy": "K 96%"}, {"frequency_cm-1": 155, "symmetry": "B1g", "relative_intensity": null, "raman_active": true, "kinetic_energy": "K 93%"}, {"frequency_cm-1": 156, "symmetry": "Au", "relative_intensity": null, "raman_active": false, "kinetic_energy": "K 92%"}, {"frequency_cm-1": 161, "symmetry": "B2g", "relative_intensity": null, "raman_active": true, "kinetic_energy": "K 55%, O 40%"}, {"frequency_cm-1": 163, "symmetry": "B3g", "relative_intensity": null, "raman_active": true, "kinetic_energy": "K 78%, O 20%"}, {"frequency_cm-1": 164, "symmetry": "B1u (∥ c)", "relative_intensity": 0, "raman_active": false, "kinetic_energy": "K 79%, O 21%"}, {"frequency_cm-1": 165, "symmetry": "B1g", "relative_intensity": null, "raman_active": true, "kinetic_energy": "K 85%"}, {"frequency_cm-1": 177, "symmetry": "B3u (∥ a)", "relative_intensity": 2, "raman_active": false, "kinetic_energy": "K 72%, O 24%"}, {"frequency_cm-1": 180, "symmetry": "Ag", "relative_intensity": null, "raman_active": true, "kinetic_energy": "O 64%, K 34%", "motion": "turns NO₄ groups"}, {"frequency_cm-1": 189, "symmetry": "B2g", "relative_intensity": null, "raman_active": true, "kinetic_energy": "K 60%, O 33%"}, {"frequency_cm-1": 194, "symmetry": "B1u (∥ c)", "relative_intensity": 3, "raman_active": false, "kinetic_energy": "K 74%, O 25%"}, {"frequency_cm-1": 195, "symmetry": "B3u (∥ a)", "relative_intensity": 2, "raman_active": false, "kinetic_energy": "K 61%, O 38%"}, {"frequency_cm-1": 197, "symmetry": "B2u (∥ b)", "relative_intensity": 9, "raman_active": false, "kinetic_energy": "O 86%", "motion": "turns NO₄ groups"}, {"frequency_cm-1": 197, "symmetry": "Au", "relative_intensity": null, "raman_active": false, "kinetic_energy": "O 94%", "motion": "turns NO₄ groups"}, {"frequency_cm-1": 198, "symmetry": "B2g", "relative_intensity": null, "raman_active": true, "kinetic_energy": "O 67%, K 29%"}, {"frequency_cm-1": 202, "symmetry": "B1g", "relative_intensity": null, "raman_active": true, "kinetic_energy": "O 88%", "motion": "turns NO₄ groups"}, {"frequency_cm-1": 202, "symmetry": "B3u (∥ a)", "relative_intensity": 6, "raman_active": false, "kinetic_energy": "K 71%, O 27%"}, {"frequency_cm-1": 203, "symmetry": "B3g", "relative_intensity": null, "raman_active": true, "kinetic_energy": "O 71%, K 25%"}, {"frequency_cm-1": 205, "symmetry": "Ag", "relative_intensity": null, "raman_active": true, "kinetic_energy": "K 49%, O 44%"}, {"frequency_cm-1": 208, "symmetry": "Au", "relative_intensity": null, "raman_active": false, "kinetic_energy": "O 63%, K 29%"}, {"frequency_cm-1": 208, "symmetry": "B1u (∥ c)", "relative_intensity": 22, "raman_active": false, "kinetic_energy": "O 53%, K 40%"}, {"frequency_cm-1": 214, "symmetry": "B3u (∥ a)", "relative_intensity": 26, "raman_active": false, "kinetic_energy": "K 56%, O 39%"}, {"frequency_cm-1": 216, "symmetry": "Ag", "relative_intensity": null, "raman_active": true, "kinetic_energy": "K 63%, O 34%"}, {"frequency_cm-1": 219, "symmetry": "B1g", "relative_intensity": null, "raman_active": true, "kinetic_energy": "O 78%, N 16%", "motion": "shifts NO₄ groups"}, {"frequency_cm-1": 228, "symmetry": "B2u (∥ b)", "relative_intensity": 20, "raman_active": false, "kinetic_energy": "O 52%, K 45%"}, {"frequency_cm-1": 229, "symmetry": "B3g", "relative_intensity": null, "raman_active": true, "kinetic_energy": "O 60%, K 36%"}, {"frequency_cm-1": 237, "symmetry": "B1u (∥ c)", "relative_intensity": 0, "raman_active": false, "kinetic_energy": "O 52%, K 38%"}, {"frequency_cm-1": 246, "symmetry": "B2g", "relative_intensity": null, "raman_active": true, "kinetic_energy": "K 55%, O 38%"}, {"frequency_cm-1": 499, "symmetry": "Ag", "relative_intensity": null, "raman_active": true, "kinetic_energy": "O 100%", "motion": "bends NO₄ groups"}, {"frequency_cm-1": 500, "symmetry": "B2g", "relative_intensity": null, "raman_active": true, "kinetic_energy": "O 100%", "motion": "bends NO₄ groups"}, {"frequency_cm-1": 501, "symmetry": "B1u (∥ c)", "relative_intensity": 0, "raman_active": false, "kinetic_energy": "O 100%", "motion": "bends NO₄ groups"}, {"frequency_cm-1": 508, "symmetry": "B3u (∥ a)", "relative_intensity": 0, "raman_active": false, "kinetic_energy": "O 100%", "motion": "bends NO₄ groups"}, {"frequency_cm-1": 512, "symmetry": "B2u (∥ b)", "relative_intensity": 0, "raman_active": false, "kinetic_energy": "O 100%", "motion": "bends NO₄ groups"}, {"frequency_cm-1": 512, "symmetry": "B1g", "relative_intensity": null, "raman_active": true, "kinetic_energy": "O 100%", "motion": "bends NO₄ groups"}, {"frequency_cm-1": 516, "symmetry": "Au", "relative_intensity": null, "raman_active": false, "kinetic_energy": "O 100%", "motion": "bends NO₄ groups"}, {"frequency_cm-1": 517, "symmetry": "B3g", "relative_intensity": null, "raman_active": true, "kinetic_energy": "O 100%", "motion": "bends NO₄ groups"}, {"frequency_cm-1": 613, "symmetry": "B2g", "relative_intensity": null, "raman_active": true, "kinetic_energy": "O 100%", "motion": "bends NO₄ groups"}, {"frequency_cm-1": 614, "symmetry": "Ag", "relative_intensity": null, "raman_active": true, "kinetic_energy": "O 100%", "motion": "bends NO₄ groups"}, {"frequency_cm-1": 617, "symmetry": "B3u (∥ a)", "relative_intensity": 11, "raman_active": false, "kinetic_energy": "O 100%", "motion": "bends NO₄ groups"}, {"frequency_cm-1": 618, "symmetry": "B1u (∥ c)", "relative_intensity": 11, "raman_active": false, "kinetic_energy": "O 99%", "motion": "bends NO₄ groups"}, {"frequency_cm-1": 623, "symmetry": "B2u (∥ b)", "relative_intensity": 11, "raman_active": false, "kinetic_energy": "O 99%", "motion": "bends NO₄ groups"}, {"frequency_cm-1": 623, "symmetry": "Au", "relative_intensity": null, "raman_active": false, "kinetic_energy": "O 100%", "motion": "bends NO₄ groups"}, {"frequency_cm-1": 625, "symmetry": "Ag", "relative_intensity": null, "raman_active": true, "kinetic_energy": "O 100%", "motion": "bends NO₄ groups"}, {"frequency_cm-1": 626, "symmetry": "B1u (∥ c)", "relative_intensity": 0, "raman_active": false, "kinetic_energy": "O 100%", "motion": "bends NO₄ groups"}, {"frequency_cm-1": 631, "symmetry": "B3g", "relative_intensity": null, "raman_active": true, "kinetic_energy": "O 100%", "motion": "bends NO₄ groups"}, {"frequency_cm-1": 631, "symmetry": "B1g", "relative_intensity": null, "raman_active": true, "kinetic_energy": "O 100%", "motion": "bends NO₄ groups"}, {"frequency_cm-1": 634, "symmetry": "B3u (∥ a)", "relative_intensity": 3, "raman_active": false, "kinetic_energy": "O 100%", "motion": "bends NO₄ groups"}, {"frequency_cm-1": 637, "symmetry": "B2g", "relative_intensity": null, "raman_active": true, "kinetic_energy": "O 99%", "motion": "bends NO₄ groups"}, {"frequency_cm-1": 839, "symmetry": "B3u (∥ a)", "relative_intensity": 0, "raman_active": false, "kinetic_energy": "O 100%", "motion": "stretches N–O symmetrically"}, {"frequency_cm-1": 839, "symmetry": "Ag", "relative_intensity": null, "raman_active": true, "kinetic_energy": "O 99%", "motion": "stretches N–O symmetrically"}, {"frequency_cm-1": 840, "symmetry": "B2g", "relative_intensity": null, "raman_active": true, "kinetic_energy": "O 99%", "motion": "stretches N–O symmetrically"}, {"frequency_cm-1": 840, "symmetry": "B1u (∥ c)", "relative_intensity": 0, "raman_active": false, "kinetic_energy": "O 100%", "motion": "stretches N–O symmetrically"}, {"frequency_cm-1": 904, "symmetry": "B2u (∥ b)", "relative_intensity": 100, "raman_active": false, "kinetic_energy": "N 83%, O 17%", "motion": "stretches N–O antisymmetrically"}, {"frequency_cm-1": 904, "symmetry": "B3u (∥ a)", "relative_intensity": 68, "raman_active": false, "kinetic_energy": "N 82%, O 18%", "motion": "stretches N–O antisymmetrically"}, {"frequency_cm-1": 907, "symmetry": "Ag", "relative_intensity": null, "raman_active": true, "kinetic_energy": "N 82%, O 18%", "motion": "stretches N–O antisymmetrically"}, {"frequency_cm-1": 913, "symmetry": "B1u (∥ c)", "relative_intensity": 92, "raman_active": false, "kinetic_energy": "N 83%, O 17%", "motion": "stretches N–O antisymmetrically"}, {"frequency_cm-1": 916, "symmetry": "Au", "relative_intensity": null, "raman_active": false, "kinetic_energy": "N 82%, O 18%", "motion": "stretches N–O antisymmetrically"}, {"frequency_cm-1": 917, "symmetry": "Ag", "relative_intensity": null, "raman_active": true, "kinetic_energy": "N 83%, O 17%", "motion": "stretches N–O antisymmetrically"}, {"frequency_cm-1": 920, "symmetry": "B3g", "relative_intensity": null, "raman_active": true, "kinetic_energy": "N 82%, O 18%", "motion": "stretches N–O antisymmetrically"}, {"frequency_cm-1": 922, "symmetry": "B2g", "relative_intensity": null, "raman_active": true, "kinetic_energy": "N 81%, O 19%", "motion": "stretches N–O antisymmetrically"}, {"frequency_cm-1": 924, "symmetry": "B3u (∥ a)", "relative_intensity": 28, "raman_active": false, "kinetic_energy": "N 83%, O 17%", "motion": "stretches N–O antisymmetrically"}, {"frequency_cm-1": 945, "symmetry": "B1u (∥ c)", "relative_intensity": 0, "raman_active": false, "kinetic_energy": "N 79%, O 21%", "motion": "stretches N–O antisymmetrically"}, {"frequency_cm-1": 945, "symmetry": "B1g", "relative_intensity": null, "raman_active": true, "kinetic_energy": "N 79%, O 21%", "motion": "stretches N–O antisymmetrically"}, {"frequency_cm-1": 962, "symmetry": "B2g", "relative_intensity": null, "raman_active": true, "kinetic_energy": "N 80%, O 20%", "motion": "stretches N–O antisymmetrically"}]}, "ground_state": {"method": "r²SCAN", "program": "dft", "energy_above_hull_meV_per_atom": 0, "magnetic_order": "none"}, "notes_on_the_results": {"notes": ["The second strongest line, at 913 cm⁻¹, is 92% as strong as the strongest, so a small error could make them change places.", "The Born charges, as means over directions and each element's atoms, are 1.17 for K, 2.18 for N and −1.42 for O. A line's dipole needn't follow from the mean Born charges, since their principal values run from −2.18 to −0.98 for O."]}, "run_times": {"this_property": ["r²SCAN DFPT Γ-point phonons, permittivity and Born charges with their ground state (32 atoms, 24 k-points, further k-points of its own for the field's response): 1.7 min on 16 vCPUs (Intel Xeon)."]}}